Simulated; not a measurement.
{"material": "amorphous Si₃N₄", "defect": "Ba in place of Si", "method": "These results are calculated by density functional theory, in the hybrid HSE06 unless a key names another functional. The film is modelled by 6 periodic cells, with no surface, which were chosen from 32 for a low energy, a wide gap and few dangling bonds. First learned NEP potentials quenched them from the melt at about 20 K/ps and a chosen density, with springs against gas molecules, and the learned PET-MAD-S 1.6 annealed those. r²SCAN then aged each by keeping whichever of over 100 local disturbances lowered it, and r²SCAN+rVV10 relaxed it to zero stress. Plain r²SCAN then relaxed its atoms once more. Each site is a random Si atom of a cell. The film only relaxes about the defect, and isn't melted or annealed with it, so an impurity that was there during growth may be bonded otherwise. Our plane-wave PAW DFT code relaxed each charge at fixed volume and spin, first in r²SCAN (500 eV) from distorted starts and from the neighbouring charges' structures, and then in HSE06 (450 eV) from the best of those, at Γ. Spin–orbit coupling and zero-point motion are left out. Charged cells have Kumagai and Oba's correction, and vertical levels that of Gake et al., both in our own code, with the film's dielectric constants from perturbation theory in r²SCAN, at Γ in one to three of its cells. A carrier that is trapped away from the defect gets a point charge of its own, even in a neutral cell. Where such a neutral has one pair and no spin, the defect's point charge is shifted by the dipole of the ions' moves. With a distant carrier the correction is rough, and can be off by more than the error stated below.", "known_error": "In our tests, mostly on vacancies, H and main-group guests in oxides and nitrides, a site's thermodynamic level in HSE06 moved by 0.05 eV in VASP at the same structures (root mean square), by 0.2 in a cell four times as large, and by 0.2 with 60% more starts, which moved a mean of six sites by 0.1. Most hardly moved, and a few by 1 eV or more. Those starts moved HSE06's vertical levels by 0.4 eV, and formation energies in both HSE06 and r²SCAN by 0.2, apart from two sites in Si₃N₄. Where we compared them, HSE06's gaps of such cells lay from about 1.5 eV under measured ones (SiO₂ and AlN) to about 1 over (Nb₂O₅), so whether a level near an edge is in a real film's gap isn't settled.", "check_against_measurements": "We found no measured level of an identified defect in an amorphous nitride. In HSE06, eleven vertical levels in amorphous oxides were 0.9 eV from measured absorption, photoemission and detrapping energies (root mean square), which misses our bar of 0.6, though an absorption also has the attraction that these leave out. The error in a change was 1.2 eV, against 2.1 for predicting none. HSE06's thermodynamic levels in two silicate glasses failed against redox potentials in melts: under 80% of pairs were in order, and changes were worse than predicting none. A melt compensates each charge and these cells don't, and the errors follow the defect's charge, by about 1 eV for each unit.", "definitions": "A level is the Fermi level at which two relaxed charges are equal in energy, whatever barrier lies between them. A vertical level keeps the atoms of its first charge, and has no attraction between electron and hole. Each method's edges are its own highest filled and lowest empty levels of the same cell with nothing added. They can be tail states, and they and the film's own traps can lie on the miscoordinated atoms that a fast quench leaves. U is the level at which a charge gains an electron less that at which it loses one. It is given only at sites where every carrier is on or beside the defect, and the spin on the Ba changes in both steps with no bond between anions made or broken, so its mean needn't be the difference of the mean levels. A carrier counts as spread if under about half of it lies in a sphere of 15 atoms' volume. So small a cell can't hold a shallow, hydrogen-like state. A state with no unpaired electron is spin-restricted. Some vertical levels' final states were also tried with two unpaired electrons, of parallel or opposed spins, and the lowest that is on or beside the defect counts. Each method has its own state of each charge, which is the lowest that it found before any correction, except that one with a spread carrier has to be 0.7 eV lower to count, and one with a carrier trapped elsewhere 0.5 eV. Charges that weren't tried can be lower, as the film itself can trap further carriers. A bond is any contact within 0.45 Å of the covalent radii's sum that no third atom bridges at over 80°. But two cations, or two anions, that have two N or O neighbours in common count as bonded only if they share a filled orbital near the gap. Formation energies have the Fermi level at the method's own valence edge, and exchange atoms with bcc Ba and Si. They leave out what the glass itself gained, where undoing the defect shows a gain. If the Ba held all the change, its formal valence would be the charge plus 4.", "charges_tried": ["0", "−1", "−2"], "sites": 6, "levels": [{"charges": "0/−1", "above_valence_edge_in_hse06_ev": {"mean": 1.77, "standard_deviation": 1.07, "sites": 6}, "below_conduction_edge_in_hse06_ev": {"mean": 2.44, "standard_deviation": 1.07, "sites": 6}, "above_valence_edge_by_site_in_hse06_ev": [0.92, 2.14, 3.77, 1.1, 1.39, 1.27], "above_valence_edge_where_all_carriers_are_on_or_beside_the_defect_in_hse06_ev": {"mean": 1.9, "standard_deviation": 1.14, "sites": 5}, "above_valence_edge_in_r2scan_ev": {"mean": 0.85, "standard_deviation": 1.2, "sites": 6}, "notes_on_hse06": ["At 5 of the 6 sites the spin changes on the atoms beside the Ba, and hardly on the Ba itself.", "At 1 of the 6 sites a carrier lies mainly on the film's atoms beyond the defect's first neighbours at charge 0, in a trap that the film has anyway or that the defect made."]}, {"charges": "−1/−2", "above_valence_edge_in_hse06_ev": {"mean": 1.33, "standard_deviation": 0.45, "sites": 6}, "below_conduction_edge_in_hse06_ev": {"mean": 2.87, "standard_deviation": 0.34, "sites": 6}, "above_valence_edge_by_site_in_hse06_ev": [1.41, 1.69, 1.91, 1.26, 1.11, 0.63], "above_valence_edge_in_r2scan_ev": {"mean": 0.83, "standard_deviation": 0.36, "sites": 6}, "notes_on_hse06": ["At all 6 sites the spin changes on the atoms beside the Ba, and hardly on the Ba itself."]}, {"charges": "0/−2", "above_valence_edge_in_hse06_ev": {"mean": 1.55, "standard_deviation": 0.71, "sites": 6}, "below_conduction_edge_in_hse06_ev": {"mean": 2.66, "standard_deviation": 0.68, "sites": 6}, "above_valence_edge_by_site_in_hse06_ev": [1.17, 1.92, 2.84, 1.18, 1.25, 0.95], "above_valence_edge_where_all_carriers_are_on_or_beside_the_defect_in_hse06_ev": {"mean": 1.62, "standard_deviation": 0.77, "sites": 5}, "above_valence_edge_in_r2scan_ev": {"mean": 0.84, "standard_deviation": 0.73, "sites": 6}, "notes_on_hse06": ["At 1 of the 6 sites a carrier lies mainly on the film's atoms beyond the defect's first neighbours at charge 0, in a trap that the film has anyway or that the defect made."]}], "vertical_levels": [{"from_charge": "0", "to_charge": "−1", "above_valence_edge_in_hse06_ev": {"mean": 1.98, "sites": 1}, "below_conduction_edge_in_hse06_ev": {"mean": 2.46, "sites": 1}, "above_valence_edge_by_site_in_hse06_ev": [1.98, null, null, null, null, null], "notes_on_hse06": ["At 5 of the 6 sites there is no value, as a carrier lay away from the defect, the orbital nearest the gap wasn't the defect's, the changed state wasn't found on it, or a calculation failed. Any mean leaves such sites out."]}, {"from_charge": "−1", "to_charge": "0", "above_valence_edge_in_hse06_ev": {"mean": 0.96, "standard_deviation": 1.12, "sites": 2}, "below_conduction_edge_in_hse06_ev": {"mean": 3.37, "standard_deviation": 1.32, "sites": 2}, "above_valence_edge_by_site_in_hse06_ev": [null, 0.17, 1.75, null, null, null], "notes_on_hse06": ["At 4 of the 6 sites there is no value, as a carrier lay away from the defect, the orbital nearest the gap wasn't the defect's, the changed state wasn't found on it, or a calculation failed. Any mean leaves such sites out."]}, {"from_charge": "−1", "to_charge": "−2", "above_valence_edge_in_hse06_ev": {"mean": 2.85, "standard_deviation": 0.94, "sites": 6}, "below_conduction_edge_in_hse06_ev": {"mean": 1.36, "standard_deviation": 0.96, "sites": 6}, "above_valence_edge_by_site_in_hse06_ev": [2.68, 2.54, 4.75, 2.45, 2.19, 2.49], "notes_on_hse06": ["At 1 of the 6 sites it lies within the conduction band."]}, {"from_charge": "−2", "to_charge": "−1", "above_valence_edge_in_hse06_ev": {"mean": 0.86, "standard_deviation": 0.23, "sites": 2}, "below_conduction_edge_in_hse06_ev": {"mean": 3.48, "standard_deviation": 0.02, "sites": 2}, "above_valence_edge_by_site_in_hse06_ev": [null, 1.02, 0.69, null, null, null], "notes_on_hse06": ["At 4 of the 6 sites there is no value, as a carrier lay away from the defect, the orbital nearest the gap wasn't the defect's, the changed state wasn't found on it, or a calculation failed. Any mean leaves such sites out."]}], "states_in_hse06": [{"charge": "0", "sites_by_where_its_carriers_lie": {"on or beside the defect": 5, "some trapped elsewhere in the film": 1}, "sites_where_it_is_the_lowest_of_the_charges_tried_somewhere_in_the_gap": 6, "sites_by_unpaired_electrons": {"0": 5, "2": 1}, "sites_by_element_with_most_spin": {"N": 1}, "sites_with_a_new_bond_between_anions": {"N–N": 5}, "the_guests_spin_and_bonds_are_of": "the 5 of these sites with no carrier elsewhere", "spin_on_the_added_Ba_where_the_state_has_unpaired_electrons": {"mean": 0.02, "sites": 1}, "bonds_of_the_added_Ba": {"N": {"mean_number": 8.2, "mean_length_angstrom": 2.81}}, "formation_energy_in_r2scan_ev": null}, {"charge": "−1", "sites_by_where_its_carriers_lie": {"on or beside the defect": 6}, "sites_where_it_is_the_lowest_of_the_charges_tried_somewhere_in_the_gap": 2, "sites_by_unpaired_electrons": {"1": 6}, "sites_by_element_with_most_spin": {"N": 5, "Si": 1}, "sites_with_a_new_bond_between_anions": {"N–N": 1}, "spin_on_the_added_Ba_where_the_state_has_unpaired_electrons": {"mean": 0.03, "standard_deviation": 0.05, "sites": 6}, "bonds_of_the_added_Ba": {"N": {"mean_number": 7.7, "mean_length_angstrom": 2.77}, "Si": {"mean_number": 0.2, "mean_length_angstrom": 2.89}}, "formation_energy_in_r2scan_ev": null}, {"charge": "−2", "sites_where_it_is_the_lowest_of_the_charges_tried_somewhere_in_the_gap": 6, "sites_by_unpaired_electrons": {"0": 6}, "bonds_of_the_added_Ba": {"N": {"mean_number": 8.3, "mean_length_angstrom": 2.82}, "Si": {"mean_number": 0.2, "mean_length_angstrom": 3.68}}, "formation_energy_in_r2scan_ev": null}], "film": {"cells": 6, "atoms_in_a_cell": {"N": 64, "Si": 48}, "atoms_of_all_its_cells_by_number_of_bonds_in_r2scan": {"N": {"2": 9, "3": 355, "4": 20}, "Si": {"4": 277, "5": 11}}, "density_in_r2scan_rvv10_g_per_cm3": 3.07, "static_dielectric_constant_in_r2scan": 8.51, "electronic_dielectric_constant_in_r2scan": 4.21, "gap_in_hse06_ev": 4.21, "gap_in_r2scan_ev": 3.29, "cells_found_to_trap_one_hole_stably_with_nothing_added_in_hse06": "6 of 6", "level_of_that_hole_above_valence_edge_in_hse06_ev": {"mean": 0.37, "standard_deviation": 0.08, "sites": 6}, "cells_found_to_trap_one_electron_stably_with_nothing_added_in_hse06": "6 of 6", "level_of_that_electron_above_valence_edge_in_hse06_ev": {"mean": 3.05, "standard_deviation": 0.23, "sites": 6}}, "run_times": ["a batch of r²SCAN relaxations in our DFT code, 103 runs (112 atoms): 10 to 670 s each on 16 vCPUs (AMD EPYC, Intel Xeon).", "a batch of HSE06 relaxations in our DFT code, 44 runs (112 atoms): 22 to 850 s each on 16 vCPUs (AMD EPYC, Intel Xeon).", "a batch of HSE06 single points in our DFT code, 6 runs (112 atoms): 25 to 133 s each on 16 vCPUs (AMD EPYC).", "a further r²SCAN relaxation in our DFT code, 2 runs (112 atoms): 34 to 38 s each on 5 vCPUs (Intel Xeon).", "a further r²SCAN relaxation in our DFT code (112 atoms): 27 s on 6 vCPUs (Intel Xeon).", "a further HSE06 relaxation in our DFT code, 2 runs (112 atoms): 27 to 92 s each on 16 vCPUs (Intel Xeon).", "a further r²SCAN relaxation in our DFT code, 5 runs: 31 to 85 s each on 8 vCPUs (Intel Xeon).", "a further HSE06 relaxation in our DFT code, 5 runs: 138 to 255 s each on 8 vCPUs (Intel Xeon).", "a further HSE06 single point in our DFT code, 2 runs (112 atoms): 85 to 93 s each on 8 vCPUs (Intel Xeon)."]}